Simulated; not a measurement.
{"formula": "K2Mg2Be3F12", "space_group": "P2_13", "property": "spin–orbit splittings at the band edges", "method": {"name": "r²SCAN with spin–orbit coupling", "program": "dft", "known_error": "In our tests on 11 semiconductors with no atom heavier than tellurium, r²SCAN's split-off energies were typically 5% under the measured ones (in Carrier and Wei, arXiv:cond-mat/0403409), while its gaps are usually too narrow, and its spin splittings have had only one test against measurement (Sakano et al., arXiv:1205.3005)."}, "notes": ["The bands, and so the gap, were made self-consistent with spin–orbit coupling, with no atom moved.", "Coordinates of k are in the reciprocal axes of the conventional cell.", "The remaining notes are on the crystal's structure and ground state.", "The gap of a halide in r²SCAN is typically 25 to 35% too narrow, by our tests."], "values": {"r²SCAN_gap_without_the_coupling_eV": 8.08, "r²SCAN_gap_with_the_coupling_eV": 8.08, "valence_top_at": "near k = (0.17, 0, 0)", "conduction_bottom_at": "Γ", "valence_spin_splitting_meV": 8, "conduction_spin_splitting_meV": 0, "conduction_spin_splitting_coefficient_α_eV_Å": "under 0.05"}, "structure": {"cell": {"a": 9.854}, "sites": [["K", "4a", 0.0646, 0.0646, 0.0646], ["K", "4a", 0.2965, 0.2965, 0.2965], ["Mg", "4a", 0.5845, 0.5845, 0.5845], ["Mg", "4a", 0.8523, 0.8523, 0.8523], ["Be", "12b", 0.0406, 0.7288, 0.1267], ["F", "12b", 0.0022, 0.5806, 0.1526], ["F", "12b", 0.0176, 0.809, 0.2595], ["F", "12b", 0.0215, 0.9463, 0.7985], ["F", "12b", 0.0766, 0.1886, 0.7397]], "relaxed_in": "r²SCAN", "starting_structure": "a measured one from the Crystallography Open Database"}, "ground_state": {"method": "r²SCAN", "program": "dft", "energy_above_hull_meV_per_atom": 1, "magnetic_order": "none"}, "notes_on_the_results": {"notes": ["Without the coupling, neither edge is a threefold level that lies clear of the other bands, so no split-off energy is given.", "Spins at the valence edge: the band's two branches lie 8.0 meV apart. The edge lies 0.106 Å⁻¹ from Γ, where time reversal makes them meet, and 15 meV higher than the band there. That is more than the splitting, so the edge has been moved by something else, and no linear coefficient describes it.", "Spins at the conduction edge: the band's two branches lie within 1 meV of each other. Near Γ they have no splitting that is linear in k, or one with a coefficient under 0.05 eV Å."]}, "run_times": {"this_property": ["r²SCAN+SOC single point with band energies (76 atoms, 3×3×3 k-mesh, with a search for the band edges over many further k-points): 3.5 min on 16 vCPUs (AMD EPYC)."]}}